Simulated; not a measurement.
{"formula": "LaRuIr2Ga4", "space_group": "R-3m", "property": "optical response and colour of a metal", "method": {"name": "r²SCAN", "program": "dft", "known_error": "In our tests on 21 metals, its reflectance near 633 nm missed the measured one by 4 percentage points in the median, but by 19 to 28 in copper, TiN and AuAl₂, and in an earlier test by 38 in VN."}, "notes": ["The spectrum is that of independent particles, without local fields or spin–orbit coupling. The free electrons' damping isn't calculated, but taken as 0.1 eV. The transitions between bands are smeared by 0.1 eV, and their lifetimes, which would smooth peaks and dips, are left out.", "A reflectance is a flat surface's at normal incidence, and the colour is that of its mirror reflection in daylight. They and ε are means over polarisations. The film is free-standing and has that mean ε, and the sunlight is AM1.5G. The sphere is far smaller than the wavelength, and a value for a range is a mean over photon energy. The dip is the lowest clear local minimum from 390 to 750 nm, and its place is only rough.", "r²SCAN misplaces the f levels of La, so the transitions from or to them are unreliable.", "The lowest plasmon is taken as the first energy at which ε₁ rises through zero with an ε₂ under 2, or under 5 if that zero is sharp. The strongest peak of energy loss can lie far higher. Over 8 eV ε₁ often grazes zero, so the plasmon can be many eV wide, and another zero could have counted. Its energy hasn't been tested against measurement."], "structure": {"cell": {"a": 4.234, "c": 26.716}, "sites": [["La", "3a", 0, 0, 0], ["Ru", "3b", 0, 0, 0.5], ["Ir", "6c", 0, 0, 0.2345], ["Ga", "6c", 0, 0, 0.1337], ["Ga", "6c", 0, 0, 0.406]], "relaxed_in": "r²SCAN", "starting_structure": "a calculated one from the Alexandria database"}, "values": {"unscreened_plasma_energy_of_free_electrons_eV": 3.81, "least_unscreened_plasma_energy_over_polarisations_eV": 2.43, "polarisation_of_plasmon_and_onset": "across c", "lowest_plasmon_eV": 16.44, "interband_onset_eV": null, "reflectance_percent": {"450 nm": 48, "550 nm": 45, "633 nm": 49, "650 nm": 50}, "permittivity_at_633_nm": {"ε1": 0.95, "ε2": 15}, "dip_in_reflectance": {"wavelength_nm": 560, "reflectance_percent": 44}, "interband_ε2": {"0.5 eV": 32, "0.75 eV": 32, "1 eV": 25, "1.25 eV": 30, "1.5 eV": 26, "2 eV": 15, "3 eV": 13, "5 eV": 7.5}, "colour_CIELAB": {"L*": 73, "a*": 2, "b*": -3, "C*": 3}, "sunlight_absorbed_by_an_opaque_piece_percent": 46, "daylight_through_a_10_nm_film_percent": 29, "width_of_hyperbolic_range_eV": 0.0, "absorption_of_a_small_sphere_in_water_um2_per_um3": {"400 to 700 nm": 16, "700 to 1350 nm": 5.3}, "mean_interband_ε2_from_800_to_2500_nm": 29}, "ground_state": {"method": "r²SCAN", "program": "dft", "energy_above_hull_meV_per_atom": 77, "magnetic_order": "none"}, "notes_on_the_results": {"notes": ["The free electrons' plasma energy is 3.81 eV (4.3 across c and 2.4 along c). The plasmon is given for light polarised across c, where the crystal conducts best. That polarisation's ε₁ first rises through zero at 1.05 eV, but with an ε₂ of 31 that is too damped to count as a plasmon. The lowest zero that is sharp, or has little loss, is the plasmon at 16.44 eV.", "Up to 8 eV, the mean ε₂ of the transitions between bands has a local peak of 8.7 at 6.1 eV. For light polarised across c, the ε₂ of the transitions between bands is already over 1 at 0.3 eV, the lowest energy that is looked at, so no onset is given. A clear window, in which it stays under 1 just above the plasmon, is looked for only where the plasmon lies under 5 eV.", "The absorption of a small sphere of it in water has no strong, clear peak between 0.5 and 5 eV, but rises to 44 μm² per μm³ by 5 eV. The sphere's plasmon needs ε₁ near −3.5 and a small ε₂.", "From 2.64 eV to 3.97 eV, ε₁ is negative for one polarisation and positive for another, and that is the widest of several such stretches. But to count as hyperbolic it has to be larger in size than ε₂ in both, and no such range is 0.05 eV wide. Within that stretch it comes nearest at 3.68 eV, where ε is −2.0 + 8.7i across c and 1.8 + 7.6i along c."]}, "run_times": {"this_property": ["r²SCAN single point with independent-particle optics (8 atoms, 400 k-points, 127 bands, k·p interpolation between the k-points): 56 s on 4 vCPUs (AMD EPYC)."]}}